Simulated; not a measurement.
{"formula": "Pb2ZrTiO6", "space_group": "R3m", "property": "point defect", "of": {"defect": "interstitial Fe"}, "method": {"name": "HSE06 supercell at one k-point, with the atoms relaxed from where r²SCAN left them after a search in PBEsol, and corrected for its size, with r²SCAN's changes of energy in a larger supercell of 130 atoms", "program": "VASP 6.6.1, with our DFT code for the band gap and the permittivities, and pydefect 0.10.1 for the correction", "known_error": "Twelve levels of V to Ni in five semiconductors, none an oxide or halide, lay 0.2 eV too near the valence band on average and up to 0.75; those tests had no larger supercell and no relaxation in the hybrid. This method failed a later check on impurities of many sorts, though it would have passed without the cases in Ge. It missed 11 of 52 measured levels, and we allowed at most a fifth. With each missed one put at a band edge, it was off by 17% of the gap on average, and a guess of mid-gap by 24%. That leaves out 54 more, which it hadn't settled or hadn't been run for. Of the 33 in hosts other than Ge it missed 2, and was off by 9%, against that guess's 24%."}, "notes": ["Charges from +4 to 0 were calculated, in a supercell of 60 atoms whose images lie 10.0 Å apart. There, at one mean-value k-point, away from Γ, VASP relaxed 50 defect structures with PBEsol, and then, with r²SCAN, the best at each charge that the defect held. A relaxation stops, often at its first step in the second functional, once it is predicted to gain under 4 meV more in the first or 8 meV in the second, and that gain is counted. One that runs out of steps may have up to 50 meV left. The size correction (after Kumagai and Oba) uses a static permittivity of 30 to 171 by axis.", "No charge more positive than +4 was calculated, though it may reach one, so a level may be missing. Only its likeliest places were calculated, so a lower one may have been missed. Only the nearest neighbours are listed, so longer bonds may be left out.", "In such a compound of Pb and Ti, HSE06's gap may be too wide as well as too narrow, and the levels' depths err with it.", "The remaining notes are on the crystal's structure and ground state.", "In a wide-gap oxide of Ti, V, Nb, Ta, Mo or W, the gap in r²SCAN is typically 0 to 15% below the measured edge of absorption, by our tests."], "caution": "Some of these results are doubtful; see the notes after them.", "values": {"host_band_gap_eV": 3.89, "stable_charges": [4, 3, 2, 1, 0], "further_charges_may_be_stable": true, "transition_levels": [{"charges": "+4/+3", "above_valence_band_eV": 1.06, "below_conduction_band_eV": 2.84}, {"charges": "+3/+2", "above_valence_band_eV": 1.9, "below_conduction_band_eV": 1.99}, {"charges": "+2/+1", "above_valence_band_eV": 2.7, "below_conduction_band_eV": 1.19}, {"charges": "+1/0", "above_valence_band_eV": 3.19, "below_conduction_band_eV": 0.71}], "capture_of_a_carrier": {"charge_before": 3, "captures": "electron", "zero_phonon_line_eV": 1.99, "relaxation_energy_eV": 0.86, "mean_phonon_energy_meV": 68, "huang_rhys_factor": null, "classical_barrier_to_nonradiative_capture_eV": 0.38, "emission_peak_if_radiative_eV": 1.14, "emission_width_at_300_K_eV": 0.61}}, "structure": {"cell": {"a": 5.735, "c": 14.245}, "sites": [["Pb", "3a", 0, 0, 0], ["Pb", "3a", 0, 0, 0.4975], ["Zr", "3a", 0, 0, 0.7296], ["Ti", "3a", 0, 0, 0.2297], ["O", "9b", 0.1667, 0.8333, 0.2936], ["O", "9b", 0.1768, 0.8232, 0.7987]], "relaxed_in": "r²SCAN", "starting_structure": "a calculated one from the Materials Project"}, "ground_state": {"method": "r²SCAN", "program": "our DFT code", "energy_above_hull_meV_per_atom": 31, "magnetic_order": "none"}, "notes_on_the_results": {"notes": ["VASP then relaxed the perfect cell and five of the defect's structures in HSE06, on the same lattice. The perfect cell's atoms moved by up to 0.03 Å, which gained 0.04 eV, and the defect's structures were given the same moves beforehand. The valence-band top is the perfect cell's highest level, moved by r²SCAN's step from its k-point to the true top. The gap of 3.89 eV is HSE06's by our DFT code on r²SCAN's structure, plus the 0.01 eV by which relaxing widened it at the cell's k-point. These values leave out spin–orbit coupling, which narrows the ground state's gap by 0.04 eV.", "With r²SCAN, VASP also relaxed the states that are stable or nearly so in a larger supercell, of 130 atoms whose images lie 12.8 Å apart, and corrected them likewise. That changed their energies by +0.08 eV at +4, +0.14 eV at +3, +0.18 eV at +2, +0.16 eV at +1 and +0.04 eV at 0. HSE06 wasn't run in that cell, and its energies at those charges are given the same changes. A still larger cell might move a level by up to as much again, either way.", "As the Fermi level rises through the gap, the defect's charge goes from +4 to +3, then +2, then +1, then 0. (+4/+3) lies 1.06 eV above the valence-band top and 2.84 eV below the conduction-band bottom. (+3/+2) lies 1.90 eV above the valence-band top and 1.99 eV below the conduction-band bottom. (+2/+1) lies 2.70 eV above the valence-band top and 1.19 eV below the conduction-band bottom. (+1/0) lies 3.19 eV above the valence-band top and 0.71 eV below the conduction-band bottom. No negative state was found to be stable in the gap.", "Counting from the valence-band top, the study from r²SCAN's energies, in HSE06's gap of 3.88 eV on r²SCAN's structure, has (+4/+3) at 1.29 eV; (+3/+2) at 2.05 eV; (+2/+1) at 2.70 eV; (+1/0) at 3.11 eV.", "At a charge of +2, with two unpaired electrons and 97% of the atoms' spin on one Fe, it has 4 O at 1.93 Å, and one Pb atom has moved 0.8 Å away from it. At a charge of +1, with three unpaired electrons and 84% of the atoms' spin on one Fe, it has 4 O at 2.05 to 2.11 Å, and one Pb atom has moved 0.8 Å away from it. At a charge of +3, with three unpaired electrons and 93% of the atoms' spin on one Fe, it has 4 O at 1.84 Å, and one Pb atom has moved 0.9 Å away from it. At a charge of 0, with two unpaired electrons and 70% of the atoms' spin on one Fe, it has 4 O at 1.97 to 2.19 Å, and one Pb atom has moved 0.8 Å away from it. At a charge of +4, with four unpaired electrons and 81% of the atoms' spin on one Fe, it has 4 O at 1.81 Å, and one Pb atom has moved 0.8 Å away from it.", "The defect's own relaxation in HSE06 gained 0.04 eV at +4, 0.06 eV at +3, 0.07 eV at +2, 0.05 eV at +1 and 0.25 eV at 0.", "At a charge of +3 the defect can capture an electron from the conduction-band bottom, which frees 1.99 eV. The atoms then move, by 3.9 amu^½ Å in mass-weighted distance, and give 0.86 eV to phonons, so the emission peaks at 1.14 eV. Of that relaxation, 0.35 eV is the correction for the cell's size, mostly for the ions' polarisation beyond it. The motion and its forces are only those within the cell. By the forces that set off that motion, the phonons' mean energy is 68 meV, and so the Huang–Rhys factor is 13. That makes the band 0.57 eV wide at half its height in the cold, and 0.61 eV at 300 K. The two states' parabolas cross 0.38 eV up, which is the classical barrier to capture without light. Any error in HSE06's gap passes into these energies. Stiff modes rule the phonons' mean energy, and far softer ones the atoms' motion, so that Huang–Rhys factor can't be trusted. This isn't the light of a transition within Fe's own d or f shells, which wasn't calculated. In our one test, HSE06 put the emission of C in GaN 0.6 eV too low.", "At a charge of +4 at least one starting structure didn't settle, or rearranged the whole cell, and is left out. Where Fe has a partly filled d or f shell, its levels are less sure, since its starting structures and spins come from semilocal functionals, and a hybrid too can misplace such a shell. No run was made at a negative charge, since the search stops where PBEsol shows no level of the defect's own for more electrons, so such a state isn't ruled out.", "In r²SCAN another spin lay about as low at a charge of +2, +1 and 0. The hybrid may not have been run with that spin, so such a charge may be more stable than it seems here.", "The functionals r²SCAN and HSE06 agree that this defect can turn positive (a donor level), and that it is stable at a charge of +4, +3, +2, +1 and 0. A level counts here however deep it is, and needn't dope the crystal. Further charges may be stable in each. The defect has no settled list of charges in DD-RSH-CAM. Of the levels that can be compared, (+4/+3) differs most: r²SCAN and HSE06 put it 33% and 27% of the way up their gaps, and differ by 6% of the gap. Levels that aren't settled in DD-RSH-CAM are left out of this comparison, and the functionals may differ more on those. These results aren't independent: each hybrid starts from r²SCAN's structures and spins and tries no other charge, and r²SCAN takes HSE06's band edges.", "Across a series of dopants between the atoms in this crystal, r²SCAN, HSE06 and DD-RSH-CAM only partly agree on the trend of the levels that all three give as values. Among 6 dopants, 13 pairs of those levels have the same charges and lie at least 5% of the gap apart in some functional, and all three put 9 of these pairs in the same order. That leaves out any level that one of them doesn't settle, on which they may agree less. On whether a dopant can turn positive, negative, both or neither anywhere in the gap, they agree for 5 of the 5 whose stable charges all three give.", "The remaining notes are on the crystal's structure and ground state.", "Another structure of this formula, one from the Materials Project in space group P4mm, lies 10 meV per atom below the crystal."]}, "run_times": {"this_property": ["Our DFT code, r²SCAN single point (10 atoms, 4×4×4 k-mesh): 6 s on 4 vCPUs (AMD EPYC).", "Our DFT code, HSE06 single point with band energies (10 atoms, 50 k-points, bands at 3 k-points): 34 s on 16 vCPUs (AMD EPYC).", "Our DFT code, r²SCAN single point with band energies (10 atoms, 5×5×5 k-mesh, bands at 4 k-points): 7 s on 4 vCPUs (AMD EPYC).", "Our DFT code, r²SCAN DFPT Γ-point phonons, permittivity and Born charges with their ground state (10 atoms, 4×4×4 k-mesh, further k-points of its own for the field's response): 17 s on 16 vCPUs (AMD EPYC).", "Our DFT code, r²SCAN DFPT Γ-point phonons with their ground state (10 atoms, 320 k-points): 36 s on 16 vCPUs (AMD EPYC).", "pydefect, finite-size charge corrections, 56 runs: 2 to 4 s each on 4 vCPUs, summing to 2.2 min.", "Its runs, timed or not, include those on the perfect crystal, and the semilocal search for the defect's structures."]}}